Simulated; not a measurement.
{"formula": "TiO2", "space_group": "C2/m", "property": "point defect", "of": {"defect": "Ta on Ti's site", "site": ["Ti", "4i", 0.1007, 0, 0.2097]}, "method": {"name": "r²SCAN supercell at one k-point, searched from several starting structures in PBEsol, relaxed in VASP, given its energies by single points in our DFT code, corrected for its size, and set against HSE06's band edges", "program": "VASP 6.6.1 for the supercells' structures, with our DFT code for their energies, our DFT code for the band edges and the permittivity, and pydefect 0.10.1 for the correction", "known_error": "Twenty donors' levels were 0.15 eV from measured ones on average, but the seven deeper than 0.1 eV were 0.4 off and the worst 1.4; formation energies were 0.5 eV off for Schottky and Frenkel pairs, nearly all in halides, and a like calculation of neutral oxygen vacancies was 0.8 eV off. All those tests but the oxygen vacancies' had VASP's energies for the supercells, and not our DFT code's. The cells weren't relaxed again in our DFT code, which would usually change the energies only slightly."}, "notes": ["Charges from +1 to −1 were calculated, in a supercell of 96 atoms whose images lie 9.9 Å apart. There, at one mean-value k-point, away from Γ, VASP relaxed nine defect structures with PBEsol, and then, with r²SCAN, the best at each charge that the defect held. A relaxation stops, often at its first step in the second functional, once it is predicted to gain under 4 meV more in the first or 8 meV in the second, and that gain is counted. One that runs out of steps may have up to 50 meV left. The size correction (after Kumagai and Oba) uses a static permittivity of 26 to 32 by axis. Of two sites it is on the one that is lowest at a charge of +1, by 0.12 eV in PBEsol. Its other charges were started only there, and on another site its levels may differ.", "Only the nearest neighbours are listed, so longer bonds may be left out. In such a compound of Ti, HSE06's gap may be too wide as well as too narrow, and the levels' depths err with it. The edges' error also passes into the formation energies of charged states, and of those with a shallow or localised carrier.", "The remaining notes are on the crystal's structure and ground state.", "In a wide-gap oxide of Ti, V, Nb, Ta, Mo or W, the gap in r²SCAN is typically 0 to 15% below the measured edge of absorption, by our tests."], "caution": "Some of these results are doubtful; see the notes after them.", "values": {"host_band_gap_eV": 4.38, "stable_charges": [1, 0], "further_charges_may_be_stable": true, "transition_levels": [{"charges": "+1/0", "above_valence_band_eV": null, "below_conduction_band_eV": null}], "formation_energy_with_fermi_level_at_valence_band_top_eV": {"+1": -3.56, "0": null}, "formation_energy_with_fermi_level_in_mid_gap_eV": -1.38, "growth_for_these_energies": {"favours_the_defect": "most", "chemical_potentials_from_elements_at_0_K_eV": {"Ta": -1.42, "Ti": -2.02}, "in_equilibrium_with": ["solid Ti₁₅TaO₃₂ (structure by analogy)"]}, "unpaired_electrons": {"+1": 0, "0": 1}}, "structure": {"cell": {"a": 12.187, "b": 3.733, "c": 6.561, "beta": 107.01}, "sites": [["Ti", "4i", 0.1007, 0, 0.2097], ["Ti", "4i", 0.1944, 0, 0.7827], ["O", "4i", 0.0583, 0, 0.8705], ["O", "4i", 0.133, 0, 0.5036], ["O", "4i", 0.264, 0, 0.1531], ["O", "4i", 0.3615, 0, 0.7942]], "relaxed_in": "r²SCAN", "starting_structure": "a calculated one from the Materials Project"}, "ground_state": {"method": "r²SCAN", "program": "our DFT code", "energy_above_hull_meV_per_atom": 0, "magnetic_order": "none"}, "notes_on_the_results": {"notes": ["Aligned by the mean electrostatic potential, HSE06's valence-band top lies 0.63 eV below r²SCAN's, and its conduction-band bottom 0.57 eV above r²SCAN's, whose gap is 3.18 eV with the supercell's settings. Unless it is said below, a deep level stays put while those edges move, so its depth changes by that edge's shift.", "The formation energies and levels are from single points in our DFT code with r²SCAN, at the same k-point, on the structures that VASP relaxed: the perfect cell's and the defect's at a charge of +1, and also as the trapped electron distorts it. The elements' energies are our DFT code's too, as the chemical potentials are. The structures, the spins, the orbitals that decide which states count and the relaxation that follows a capture are VASP's. So are r²SCAN's own gap and band edges above.", "It isn't known whether the defect can turn negative.", "At a charge of +1, it has 6 O at 1.89 to 2.12 Å, where Ti had 6 O at 1.85 to 2.13 Å. At a charge of 0 the defect has the localised electron. 29% of its orbital is on one Ti, with 14% in all on two more Ti nearby. The first Ti's 6 bonds to O, of 1.81 to 2.22 Å, change by between −0.03 and +0.05 Å.", "The following capture's numbers are only for information, and aren't settled, since the energy of one of its two charges isn't. At a charge of 0 the defect can capture a hole from the valence-band top, which frees 4.16 eV. The atoms then move, by 0.8 amu^½ Å in mass-weighted distance, and give 0.41 eV to phonons, so the emission peaks at 3.76 eV. Of that relaxation, 0.24 eV is the correction for the cell's size, mostly for the ions' polarisation beyond it. The motion and its forces are only those within the cell. By the forces that set off that motion, the phonons' mean energy is 94 meV, and so the Huang–Rhys factor is 4.3. That makes the band 0.46 eV wide at half its height in the cold, and 0.47 eV at 300 K. The two states' parabolas cross 8.7 eV up, which is the classical barrier to capture without light. Any error in HSE06's gap passes into these energies.", "Where Ta has a partly filled d or f shell, its levels are less sure, since r²SCAN misplaces such a shell. At a charge of −1 the extra electrons spread widely from each of the search's usual starting structures that settled in PBEsol, whose conduction band lies too low. So four distorted starting structures were relaxed again at a k-point where that band lies 0.13 eV higher. None gave a settled structure with those electrons localised in the gap. A DX centre isn't ruled out.", "At a charge of 0 the electron is loosely trapped. In our tests such ones came out up to 1.1 eV deeper than in HSE06, so that charge's energy and levels aren't settled.", "These numbers aren't settled, and are only for information. With the Fermi level at the valence-band top, the formation energy came out at 0.60 eV at a charge of 0. A localised carrier's energy is from an orbital of the distorted cell without it, and moves with its band edge from r²SCAN to HSE06. Counted from the valence-band top, the runs put the level (+1/0) at 4.16 eV.", "O₂ is taken as no richer than at 1000 K and 1 bar, and all else is at 0 K. With the Fermi level less than 3.56 eV above the valence-band top its energy is below zero, so it would form until it had pushed the Fermi level back.", "Another form of this crystal is 2 meV per atom lower, so this one may be unstable to a distortion that this supercell can't hold."]}, "run_times": {"this_property": ["Our DFT code, r²SCAN single point, 4 runs: from 7 s (12 atoms, 72 k-points) to 37 s (96 atoms, 1 k-point, charged cell) on 4 vCPUs, summing to 1.7 min.", "Our DFT code, HSE06 single point with band energies (12 atoms, 36 k-points, bands at 6 k-points): 52 s on 16 vCPUs (AMD EPYC).", "Our DFT code, r²SCAN single point with band energies, 2 runs (12 atoms, 135 k-points): 7 s (bands at 4 k-points) and 17 s (bands at 18 k-points) on 4 vCPUs.", "Our DFT code, r²SCAN DFPT Γ-point phonons, permittivity and Born charges with their ground state (12 atoms, 72 k-points, further k-points of its own for the field's response): 17 s on 16 vCPUs (AMD EPYC).", "pydefect, finite-size charge corrections, 17 runs: 2 to 5 s each on 4 vCPUs, summing to 40 s.", "Its runs, timed or not, include those on the perfect crystal, and any on an element, but not those behind its hull of competing phases."]}}